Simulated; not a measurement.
{"formula": "Sc6RhCu2", "space_group": "Immm", "property": "electric field gradients and quadrupole couplings", "method": {"name": "r²SCAN", "program": "dft", "known_error": "In our tests on 74 crystals, 83 quadrupole couplings of various elements lay typically 10% from the measured ones, and within 25% four times in five, though small ones can be far off."}, "notes": ["The gradients are for atoms at rest. Vzz is the tensor's principal value of largest size. A coupling is the size of eQVzz/h, for the isotope's tabulated quadrupole moment Q (Stone, IAEA, INDC(NDS)-0833, 2021). A site's number counts its element's sites in the structure's order."], "caution": "Some of these results are doubtful; see the notes after them.", "values": {"sites": {"Sc1": {"Vzz_1e21_V_per_m2": -2.35, "asymmetry": 0.8, "isotope": "45Sc", "quadrupole_coupling_size_MHz": 12.5, "highest_NQR_line_MHz": 2.5}, "Sc2": {"Vzz_1e21_V_per_m2": -1.45, "asymmetry": 0.32, "isotope": "45Sc", "quadrupole_coupling_size_MHz": 7.72, "highest_NQR_line_MHz": 1.64}, "Sc3": {"Vzz_1e21_V_per_m2": 1.95, "asymmetry": 0.68, "isotope": "45Sc", "quadrupole_coupling_size_MHz": 10.4, "highest_NQR_line_MHz": 2.11}, "Rh1": {"Vzz_1e21_V_per_m2": -5.58, "asymmetry": 0.87}, "Rh2": {"Vzz_1e21_V_per_m2": 17.4, "asymmetry": 0.69}, "Cu1": {"Vzz_1e21_V_per_m2": 1.63, "asymmetry": 0.04, "Vzz_axis": "along a (towards a neighbouring Cu)", "isotope": "63Cu", "quadrupole_coupling_size_MHz": 8.69, "highest_NQR_line_MHz": 4.35}, "Cu2": {"Vzz_1e21_V_per_m2": -7.01, "asymmetry": 0.91, "Vzz_axis": "along c", "isotope": "63Cu", "quadrupole_coupling_size_MHz": 37.3, "highest_NQR_line_MHz": 21.1}}}, "structure": {"cell": {"a": 8.687, "b": 8.803, "c": 9.177}, "sites": [["Sc", "8l", 0, 0.1793, 0.2589], ["Sc", "8m", 0.3265, 0, 0.2832], ["Sc", "8n", 0.2578, 0.1923, 0], ["Rh", "2a", 0, 0, 0], ["Rh", "2b", 0, 0.5, 0.5], ["Cu", "4f", 0.3706, 0.5, 0], ["Cu", "4g", 0, 0.3585, 0]], "relaxed_in": "r²SCAN", "starting_structure": "a calculated one from the Alexandria database"}, "ground_state": {"method": "r²SCAN", "program": "dft", "energy_above_hull_meV_per_atom": 37, "magnetic_order": "none"}, "notes_on_the_results": {"notes": ["By Löwdin's projections, Cu1's d orbitals hold 9.68 electrons, and dxy + dx²−y² − (dxz + dyz)/2 − dz² is −0.01, with z along the axis of Vzz; Cu2's d orbitals hold 9.67 electrons, and dxy + dx²−y² − (dxz + dyz)/2 − dz² is +0.02, with z along the axis of Vzz. These counts move charge from anions to cations, so they compare only between sites with like neighbours, and to about 0.03 electron. A positive imbalance makes Vzz more positive, but uneven p orbitals, which aren't counted, often outweigh it.", "At Sc1, Sc2, Sc3, Rh1 and Rh2, a coarser mesh of k-points may change the gradient by up to a quarter, or by 0.04 × 10²¹ V/m² where it is small.", "Where the asymmetry is near 1, Vzz's sign and axis say little."]}, "run_times": {"this_property": ["r²SCAN single point with electric field gradients, 2 runs (18 atoms): 26 s (256 k-points) and 48 s (576 k-points) on 16 vCPUs (Intel Xeon).", "r²SCAN single point (18 atoms, 256 k-points): 36 s on 16 vCPUs (Intel Xeon).", "Together these used 29 vCPU-minutes."]}}